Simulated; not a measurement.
{"formula": "Ti2Cr4Si5", "space_group": "Ibam", "property": "electric field gradients and quadrupole couplings", "method": {"name": "r²SCAN", "program": "dft", "known_error": "In our tests on 74 crystals, none a known magnet or with a U, 83 quadrupole couplings lay typically 10% from the measured ones, but small ones can be far off, and in four salts with nearly degenerate d orbitals Fe's Mössbauer splittings were mostly 1.6 to 3 times too large."}, "notes": ["The gradients are for atoms at rest. Vzz is the tensor's principal value of largest size. A coupling is the size of eQVzz/h, for the isotope's tabulated quadrupole moment Q (Stone, IAEA, INDC(NDS)-0833, 2021). A site's number counts its element's sites in the structure's order.", "The gradients are those of the magnetic state, whose order, uneven filling of the orbitals or slight distortion can give a site a gradient or an asymmetry that the structure's symmetry forbids. Where it makes a site's atoms differ, the largest is given. An NQR line leaves out the hyperfine field of that order, which would split it.", "The remaining notes are on the crystal's structure and ground state.", "r²SCAN can give a metal moments that are too large, or that the real one lacks, and can choose the wrong order."], "caution": "Some of these results are doubtful; see the notes after them.", "structure": {"cell": {"a": 7.432, "b": 15.727, "c": 4.781}, "sites": [["Ti", "8j", 0.1163, 0.1425, 0], ["Cr", "8g", 0, 0.3086, 0.25], ["Cr", "8j", 0.2466, 0.437, 0], ["Si", "4a", 0, 0, 0.25], ["Si", "8j", 0.0815, 0.5642, 0], ["Si", "8j", 0.2061, 0.787, 0]], "relaxed_in": "r²SCAN", "starting_structure": "a calculated one from the Materials Project"}, "values": {"sites": {"Ti": {"Vzz_1e21_V_per_m2": -1.66, "asymmetry": 0.53, "Vzz_axis": "along c", "isotope": "49Ti", "quadrupole_coupling_size_MHz": 9.89, "highest_NQR_line_MHz": 2.06}, "Cr1": {"Vzz_1e21_V_per_m2": -3.25, "asymmetry": 0.68, "isotope": "53Cr", "quadrupole_coupling_size_MHz": 11.8, "highest_NQR_line_MHz": 6.34}, "Cr2": {"Vzz_1e21_V_per_m2": -5.39, "asymmetry": 0.39, "isotope": "53Cr", "quadrupole_coupling_size_MHz": 19.5, "highest_NQR_line_MHz": 10.0}, "Si1": {"Vzz_1e21_V_per_m2": 2.53, "asymmetry": 0.58}, "Si2": {"Vzz_1e21_V_per_m2": 4.02, "asymmetry": 0.93}, "Si3": {"Vzz_1e21_V_per_m2": 3.34, "asymmetry": 0.81}}}, "ground_state": {"method": "r²SCAN", "program": "dft", "energy_above_hull_meV_per_atom": 0, "magnetic_order": "antiferromagnetic"}, "notes_on_the_results": {"notes": ["At Cr1, Cr2, Si1, Si2 and Si3, a coarser mesh of k-points may change the gradient by up to a quarter, or by 0.04 × 10²¹ V/m² where it is small.", "Where the asymmetry is near 1, Vzz's sign and axis say little.", "The remaining notes are on the crystal's structure and ground state.", "In its magnetic order, a distortion shifts atoms by up to 0.01 Å, which is averaged out in the structure that is given."]}, "run_times": {"this_property": ["r²SCAN single point with electric field gradients, 2 runs (44 atoms, spin-polarised): 5.4 min (96 k-points) and 10 min (210 k-points) on 16 vCPUs (AMD EPYC)."]}}